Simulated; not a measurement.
{"material": "amorphous N₅₅Si₄₅ at 2.714 g/cm³", "nominal_atomic_percent": {"N": 55.0, "Si": 45.0}, "how_its_cells_were_made": "Learned potentials (NEPs) cooled 6 melts of about 100 atoms (starting temperature 4400 to 4900 K) at 7.8 to 130 K/ps, at the stated density. Of several coolings of each, the amorphous one of lowest energy was annealed by the learned potential PET-MAD. The amorphous ones were 4 from NEP89 and 1 from the NEP fitted to PBEsol. VASP, in r²SCAN+rVV10 without spin, then relaxed each glass's atoms at 0 K. Springs hindered gas molecules from forming while it was hot. The density is an input. So fast a quench leaves far more dangling bonds than a real film has, and the composition may really crystallise or unmix.", "remarks": ["Some of these results are doubtful; see the notes after them."], "cell": "Number 4 of 5. One cell's values scatter about the glass's.", "atoms_in_the_cell": {"N": 56, "Si": 46}, "structure": {"method": "A learned potential's quench, last relaxed in r²SCAN+rVV10 by our DFT code.", "cubic_cell_side_angstrom": 10.83, "positions_angstrom": {"N": [[3.84, 3.69, 10.1], [4.23, 2.87, 7.28], [8.02, 7.71, 9.77], [0.39, 1.15, 1.45], [10.81, 1.19, 7.41], [4.97, 3.19, 4.3], [8.79, 7.79, 2.63], [7.25, 8.14, 7.13], [0.29, 9.34, 7.17], [7.72, 5.58, 0.91], [8.96, 2.97, 1.94], [3.7, 4.87, 2.11], [3.19, 2.14, 2.14], [0.45, 10.27, 9.97], [7.79, 5.45, 8.63], [3.01, 5.4, 7.84], [5.29, 0.43, 7.99], [2.18, 2.2, 5.65], [8.96, 9.58, 0.46], [6.4, 2.61, 9.31], [0.39, 9.23, 2.05], [6.6, 9.74, 9.76], [10.21, 5.34, 3.27], [2.43, 8.39, 9.28], [2.35, 9.2, 4.32], [9.88, 6.8, 7.26], [6.72, 9.77, 4.75], [4.82, 1.04, 0.03], [1.95, 7.36, 6.46], [10.39, 3.47, 6.04], [1.59, 2.88, 8.26], [2.68, 10.39, 0.76], [4.48, 0.72, 5.42], [7.52, 5.4, 6.29], [2.11, 5.84, 10.51], [8.96, 1.26, 10.65], [4.44, 8.98, 6.36], [0.42, 2.93, 3.51], [8.04, 3.83, 4.2], [4.51, 7.62, 2.9], [6.63, 6.12, 3.5], [8.86, 10.22, 8.4], [1.7, 4.91, 5.05], [8.93, 3.05, 8.4], [2.54, 0.0, 7.63], [6.84, 2.82, 6.59], [0.02, 7.53, 4.6], [6.92, 1.28, 4.14], [3.83, 6.45, 4.9], [6.52, 8.21, 1.36], [8.94, 10.83, 2.81], [1.33, 3.87, 0.98], [4.87, 10.48, 2.55], [5.86, 3.26, 1.36], [10.09, 5.69, 10.18], [1.78, 6.81, 2.86]], "Si": [[8.11, 6.6, 7.34], [3.52, 9.22, 10.51], [5.57, 0.14, 4.15], [3.4, 6.33, 3.03], [9.55, 10.59, 9.96], [9.9, 10.64, 7.02], [0.6, 5.2, 0.21], [3.08, 8.3, 5.48], [0.93, 3.28, 5.13], [7.34, 6.87, 2.07], [3.12, 3.71, 8.39], [1.67, 1.47, 7.23], [6.11, 8.57, 5.85], [2.94, 4.54, 0.5], [9.44, 1.34, 1.55], [5.74, 2.12, 7.76], [8.14, 0.04, 4.42], [1.42, 9.71, 8.53], [5.16, 10.65, 9.64], [9.47, 9.31, 2.07], [7.45, 8.85, 0.1], [8.37, 6.06, 10.14], [9.41, 6.81, 3.87], [4.94, 8.81, 1.77], [4.12, 10.63, 6.88], [2.69, 5.81, 6.18], [5.42, 7.05, 4.3], [7.6, 3.77, 1.04], [4.52, 3.37, 2.59], [1.0, 10.45, 0.84], [7.78, 4.06, 7.47], [10.57, 3.09, 7.68], [1.33, 2.48, 2.07], [5.23, 2.69, 10.61], [10.75, 5.66, 8.37], [1.24, 8.46, 3.36], [3.86, 0.64, 1.46], [7.79, 5.46, 4.65], [8.13, 2.6, 9.86], [6.74, 2.81, 4.81], [0.84, 5.89, 3.95], [2.05, 6.63, 8.9], [9.62, 3.67, 3.38], [0.25, 7.8, 6.43], [7.65, 9.0, 8.57], [3.9, 2.36, 5.56]]}}, "density": {"method": "It's an input.", "g_per_cm3": 2.71}, "pressure": {"method": "The static pressure at that density, in r²SCAN+rVV10 by our DFT code.", "known_error": "It was within 1.5 GPa of VASP's in 19 films. It depends on the quench, and isn't a prediction of a deposited film's stress.", "gpa": -8.5}, "thermal_conductivity": {"method": "Calculated by the harmonic theory of Allen and Feldman, in r²SCAN+rVV10 without spin, by our plane-wave PAW DFT code. That relaxed the cell's atoms again at its volume, to 0.003 eV/Å, and found its force constants by perturbation theory, at 500 eV and the k-point (¼, ¼, ¼). They were interpolated to 4×4×4 wavevectors, with the long-ranged forces of the Born charges. A mode's diffusivity sums its couplings to the others by the heat flux, and we gave that sum's delta function a Gaussian's standard deviation of 1.7 meV, which is four spacings of the lower half of the modes. The modes have Bose–Einstein statistics, and the structure is frozen at every temperature. Anharmonicity, the long free paths of sound waves, any electrons' heat and a film's interfaces are left out.", "known_error": "It failed its check, and can read far too low. For 17 films of silicon nitride, silicon and carbon at room temperature, it gave a median 0.7 of the measured value, and 0.4 to 1.0 for eight in ten. It told them apart no better than one constant does. Hydrogenated silicon came out at a third of the measured value, and a bulk diamond-like carbon at under a tenth. Three carbon films read 0.8 to 1.5 at room temperature, and 0.4 to 0.9 at 100 K.", "cautions": ["Some of these results are doubtful; see the notes after them."], "at_300_k_w_per_m_k": 1.3, "along_x_y_and_z_at_300_k_w_per_m_k": [1.3, 1.29, 1.3], "by_temperature_w_per_m_k": {"100 K": 0.484, "150 K": 0.779, "200 K": 1.0, "250 K": 1.17, "300 K": 1.3, "400 K": 1.46, "500 K": 1.56, "600 K": 1.62}, "notes_on_the_results": {"cautions": ["In this cell, halving or doubling the Gaussian changes the value at 100 K by 22%."]}}, "dielectric_response": {"method": "Perturbation theory in r²SCAN+rVV10 by our DFT code, on a shifted 2×2×2 mesh, with the ions' part from the harmonic modes at Γ. One soft mode can dominate that part in a cell.", "known_error": "These weren't checked against measurements, and defect levels in a quenched cell's gap can inflate them. In 16 cells the electronic constant was a median 7% above that of a method in VASP, and the static one 11%.", "electronic_dielectric_constant": 4.54, "static_dielectric_constant": 8.85, "mean_born_charges_e": {"N": -2.55, "Si": 3.1}}, "notes_on_the_results": {"remarks": ["1 of the 6 melts ended with crystallites or stacked layers, and is left out."]}, "run_times": ["r²SCAN+rVV10 relaxation, perturbation theory with a field and Allen–Feldman sums in our DFT code (102 atoms): 481 s on 16 vCPUs (AMD EPYC)."]}